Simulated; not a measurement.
{"formula": "RaSrMnAmO6", "space_group": "F-43m", "property": "magnetic ground state among collinear orders", "method": {"name": "r²SCAN+U (U = 1.7 eV on Mn)", "program": "dft", "known_error": "On oxides and halides with a U in our tests, it told rightly whether a magnet has a net moment or is an antiferromagnet in 158 of 184, missed measured ordered moments by 0.3 μB on average, and gave an order to 10 of 11 that really have none."}, "notes": ["The moments are spins alone, and a site's is that within a sphere whose radius is about 0.4 of its atom's shortest bond.", "The values with spin–orbit coupling rest on a further run, with no atom moved and the spins started along c. All the others leave it out.", "Nearly all the compounds of Am and Ra from which the hull is built are copies of like elements' compounds, so a missing competing phase is likelier than usual.", "A partly filled 5f shell has several states in r²SCAN, and a calculation can end in one that is up to 0.1 eV per atom above the lowest, with another gap and another ranking of the magnetic orders. In our tests against measurement, r²SCAN bound trivalent americium too weakly, by about 0.8 eV for each Am atom, and tetravalent by 0.4. So it can make americium divalent where it really isn't.", "The moments on americium are the spins alone, without the orbital moment. In trivalent americium, the usual kind, the orbital moment cancels the spin, so americium may really have no moment.", "The fillings of the 5f orbitals in these states weren't compared, so some of the difference between them may not be a coupling of the spins.", "r²SCAN puts the filled 5f levels of americium too high and the empty ones too low, so the real gap may be much wider than r²SCAN's, as it was by 1.5 to 2 eV in our tests of three dioxides."], "caution": "Some of these results are doubtful; see the notes after them.", "structure": {"cell": {"a": 8.242}, "sites": [["Ra", "4a", 0, 0, 0], ["Sr", "4b", 0.5, 0.5, 0.5], ["Mn", "4c", 0.25, 0.25, 0.25], ["Am", "4d", 0.75, 0.75, 0.75], ["O", "24g", 0.0157, 0.25, 0.25]], "relaxed_in": "r²SCAN+U (U = 1.7 eV on Mn)", "starting_structure": "a guess, made by putting other elements into another crystal's structure, with its cell estimated from like compounds, by learned potentials and a fit to DFT's volumes"}, "values": {"magnetic_order": "antiferromagnetic", "kind_of_order_is_decided_in_this_method": true, "net_moment_μB_per_formula_unit": 0.0, "site_moments_μB": {"Mn": [2.74, -2.74], "Am": [4.47, -4.47], "O": [0.05, -0.05, 0.0]}, "with_spin_orbit": {"sizes_of_spin_moments_μB": {"Mn": 2.75, "Am": 4.26}}, "without_it_on_the_same_k_points": {"sizes_of_spin_moments_μB": {"Mn": 2.74, "Am": 4.47}}, "list_of_orders": [{"order": "the ground state's order (spins opposed in 2/3 of the Am–Mn pairs at 4.13 Å)", "energy_meV_per_magnetic_atom": -45}, {"order": "spins opposed in 1/3 of the Am–Mn pairs at 4.13 Å", "energy_meV_per_magnetic_atom": -32}, {"order": "parallel spins", "energy_meV_per_magnetic_atom": 0}, {"order": "spins opposed in half of the Am–Mn pairs at 4.13 Å", "energy_meV_per_magnetic_atom": 31}, {"order": "Am opposed to Mn (spins opposed in all of the Am–Mn pairs at 4.13 Å)", "energy_meV_per_magnetic_atom": 120}]}, "ground_state": {"method": "r²SCAN+U", "program": "dft", "energy_above_hull_meV_per_atom": 75}, "notes_on_the_results": {"notes": ["By their coarse meshes of k-points, the list's energies can be several meV off.", "Another structure of this formula, one built by analogy with a form of BaSrNdMnO₆, in space group C2/c, lies 6 meV per atom below the crystal.", "Spins are opposed in 2/3 of the Am–Mn pairs at 4.12 Å and in 2/3 of the Am–Am pairs at 5.83 Å. The spins form alternating (110) layers, 2.9 Å apart. The pairs that O bridges at over 140° are Am–O–Mn at 4.12 Å (180°), 2/3 opposed.", "This is the lowest state found from six collinear starts. The list's distances and energies, per Mn or Am atom, are from rougher runs with fewer k-points, on the structure to which parallel spins first relaxed. With the two compared states relaxed and with the full k-points, this state lies 62 meV per Mn or Am atom below parallel spins. In the list, the states at −32, 0 and +120 are metals.", "Parallel spins gain 5.9 meV per Mn or Am atom by a distortion that changes the crystal's symmetry, to which an opposed order led, and the comparison allows for that. Much of that gain may come from another filling of the f orbitals, and not from the atoms' moves.", "In its magnetic order, a distortion strains the crystal by up to 1.0% and shifts atoms by up to 0.01 Å, which is averaged out in the structure that is given. Before that averaging, Am has 6 O (4 at 2.17 and 2 at 2.22 Å).", "A run that starts from free atoms' orbitals, with high parallel spins, ends instead in a metal. Before DFT's relaxation, which may have begun from a structure that a learned potential had relaxed, that lies 11 meV per atom above the lowest state that a search of the orbitals finds."]}}